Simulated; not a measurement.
{"what": "One He atom of 25 eV hits bare W(100), along the normal, as an ion from a plasma would", "aimed_at": "point 14 of an evenly scattered sequence", "series": "Other records change one of the energy, the projectile, the angle, the aim and the surface.", "method": "Born–Oppenheimer dynamics on r²SCAN forces from plane-wave PAW DFT in VASP, at a cutoff of 400 eV, with the PAW files W_sv_GW and He_GW, one k-point off Γ, Gaussian smearing of 0.2 eV and no dipole correction. Our script moved the atoms by velocity Verlet, with a varying time step. The slab was relaxed in r²SCAN, to forces of 0.04 eV/Å, and starts at rest, with no thermal or zero-point motion. The He arrives as a neutral atom with 25 eV far from the surface, and stands for an ion that has been neutralised on its way in. The atoms at the slab's back are on weak springs, with friction and a mass of at least 16 daltons, so that they take up the shock as a deep solid would. Atoms over 3.6 Å to the side of the first contact have a weaker friction, which takes up what would have spread sideways, unless the projectile has touched them or they're off their sites. Spin-polarised states are tried as atoms come loose, but only for H and for those with two or more unpaired electrons when free, and not always for fast ones, which can be taken out from 1 Å beyond a bond's length. If a trial's state is lower, and the atom or group that gains the moment is loose, that gets the difference back as motion, having been pulled back by too high a state. Otherwise the difference is lost. Whatever comes clear of the slab is taken out of the cell, and its energy is corrected for the rest of its way by calculating it and the slab apart. The run ends 60 fs after the last atom had 1 eV or was on its way out, or at a limit of time or steps. It goes on for up to 510 fs after the hardest collision while a halogen, or a projectile heavier than He, is driven in and most of the energy is potential, since it may then rebound. If a bond has changed, an atom other than H is over 2 Å from its place, or the slab has gained or lost an atom, it's then relaxed with its back held, which is a sudden quench.", "surface": "The slab was cut from the bulk crystal, with 7 atomic layers. The lowest 2 are held at the bulk's places. The cell is narrower than the usual one, in which the electrons converged too slowly. That should matter little, since He of this energy hardly moves W. For this impact it was thickened by 1.6 Å of its crystal. The cell is W₆₄, over 80 Å², and 11.1 Å thick. Here only 8 atoms count as its back, and the rest are free. In r²SCAN its top layer relaxed into the c(2×2) zigzag, with its atoms 0.28 Å to either side of their ideal places.", "known_errors": "This is one trajectory, and no yield or mean. The first collision changes smoothly with the aim and the energy, but what leaves and what damage stays can change wholly with a shift of a few tenths of an Å, as a real surface's vibrations would bring. The surface is undamaged, where one under a plasma is soon disordered. The electrons stay in their ground state, so an ion's neutralisation energy and any heating of the electrons are left out. Along the part of its path that lies no more than 1 Å outside the slab, Lindhard and Scharff's formula puts the projectile's loss to them at 1.0 eV (4% of its energy), which is only a rough guide for so slow an atom. The usual cells' sizes and frictions were tested with the learned potential NEP89 and a ZBL repulsion, on 780 impacts of Ar at 25 to 75 eV on 13 surfaces, against cells of about 800 to 1,500 atoms, which for the amorphous ones were wider but no deeper. The projectile's fate was the same in 97%, and the energy that it kept differed by a mean 0.4% of the impact's. Where either cell lost an atom off its top, both lost as many in about 70%. The counts of broken bonds differed by 28% of their mean. In r²SCAN this method passed our check against measured scattering and trapping of noble gases on Pt and W, which doesn't test damage or sputtering. For Xe of 4 to 14 eV on Pt(111), the 89 of 96 trajectories that left at the measured angles lost a mean 47% of their energy, against 53% measured at 800 K (Rettner, Barker and Bethune, Phys. Rev. Lett. 67, 2183 (1991), read off a later replot). Their mean error was 11% of the loss, and 34% of its larger changes, of which 94% had the right sign. That met the mark that we had set beforehand. Of He atoms of 8, 15 and 25 eV on W(100), in a narrower cell of 64 atoms with the c(2×2) reconstruction, 0 of 32, 4 of 32, 9 of 32 weren't reflected, which a thin slab and a short run overstate, against 1%, 6%, 20% measured (van Gorkum and Kornelsen, Radiat. Eff. 52, 25 (1980)). That met the mark that we had set beforehand.", "depths": "Depths count down from the host's top, which is the highest atom of its own elements in the slab at rest, outside any loose molecule, and are negative above that. Bonds are judged by distance.", "first_atoms_near_the_line_of_flight_in_r²SCAN": [{"atom": "W", "depth_Å": 0.0, "off_the_line_by_Å": 1.87, "bonded_to": "9 W", "its_shortest_bond_Å": 2.49, "Bader_charge_e": -0.11}, {"atom": "W", "depth_Å": 0.0, "off_the_line_by_Å": 1.94, "bonded_to": "9 W", "its_shortest_bond_Å": 2.49, "Bader_charge_e": -0.11}, {"atom": "W", "depth_Å": 1.5, "off_the_line_by_Å": 0.33, "bonded_to": "13 W", "its_shortest_bond_Å": 2.49, "Bader_charge_e": 0.07}, {"atom": "W", "depth_Å": 3.1, "off_the_line_by_Å": 1.94, "bonded_to": "14 W", "its_shortest_bond_Å": 2.71, "Bader_charge_e": 0.02}], "outcome_in_r²SCAN": "The He is reflected, and keeps 22.95 eV (91.8% of its energy). Nothing else leaves within 97 fs. No bond is left broken or new.", "the_trajectory_in_r²SCAN": {"fs": 97, "steps": 84, "the_projectile's_greatest_depth_Å": 0.56, "its_closest_approaches_Å": {"W": 1.02}, "what_came_clear": [{"what": "He", "through": "the top", "clear_after_fs": 27, "kinetic_energy_far_away_eV": 22.95, "degrees_from_the_normal": 5, "turned_by_degrees": 175, "cost_of_the_rest_of_its_way_when_taken_out_eV": -0.01}], "greatest_kinetic_energy_of_one_of_the_slab's_atoms_eV": {"W": {"in_the_trajectory": 1.73, "from_a_head-on_collision_of_two_free_atoms": 2.09}}, "where_the_energy_is_at_the_end_eV": {"the_motion_of_all_that_left": 22.95, "the_motion_of_all_that_stayed": 1.09, "potential_energy": 1.0, "taken_up_by_friction": 0.02, "lost_by_the_total's_error": -0.07}, "some_steps": {"columns": ["fs", "the projectile's depth, Å", "its kinetic energy, eV", "its nearest atom, Å", "the slab's kinetic energy, eV", "the potential energy, eV"], "rows": [[0.4, -2.97, 24.91, "W 3.51", 0.0, 0.08], [2.3, -2.32, 24.7, "W 2.98", 0.0, 0.29], [4.1, -1.67, 24.18, "W 2.51", 0.0, 0.82], [6.1, -1.02, 23.05, "W 2.13", 0.0, 1.94], [8.0, -0.38, 21.08, "W 1.90", 0.0, 3.92], [10.2, 0.27, 15.09, "W 1.27", 0.03, 9.78], [11.9, 0.56, 1.37, "W 1.02", 0.56, 23.28], [13.7, 0.31, 14.78, "W 1.36", 1.56, 8.67], [18.3, -0.88, 19.62, "W 1.46", 1.98, 3.52], [20.4, -1.53, 22.23, "W 1.92", 1.97, 0.93], [22.4, -2.18, 22.71, "W 2.47", 1.9, 0.5], [26.3, -3.47, 22.93, "W 3.67", 1.74, 0.4], [66.7, null, null, null, 0.47, 1.65]]}}, "the_hardest_collision": {"about": "The step with the greatest force on the projectile, before anything had left. Its potential energy counts from the slab at rest and the projectile far away, and is a single point in each method on r²SCAN's structures. ", "fs": 11.9, "depth_Å": 0.56, "nearest_atom": "W", "distance_Å": 1.02, "r²SCAN_force_eV_per_Å": 91.9, "the_projectile's_kinetic_energy_eV": 1.37, "potential_energy_eV": {"r²SCAN": 23.27, "r²SCAN+rVV10": 23.23, "PBEsol": 22.71, "RPBE": 23.73}, "the_methods'_spread": "1.02 eV, which is 4% of the impact's energy"}, "starting_structure": {"about": "36 atoms at and beneath the first contact, relaxed in r²SCAN. All places are in Cartesian Å, with x and y from the aim, and z from the host's top. The line of flight crosses x = y = 0 at z = 2.00.", "cell": [[0.0, 8.942, 0.0], [-8.942, -4.471, 0.0], [0.0, 0.0, 25.1]], "atoms": ["W 0.28 -1.84 0.00", "W -1.93 -0.16 0.00", "W 2.54 -0.16 0.00", "W 0.28 2.63 0.00", "W -4.19 -1.84 0.00", "W -1.93 4.30 0.00", "W -4.19 2.63 0.00", "W 2.54 4.31 0.00", "W 0.29 0.15 -1.50", "W -1.94 -2.16 -1.50", "W -1.94 2.31 -1.50", "W 2.53 -2.16 -1.50", "W 2.53 2.31 -1.50", "W -4.18 0.15 -1.50", "W 0.29 -4.32 -1.50", "W 4.76 0.15 -1.50", "W -1.94 0.10 -3.10", "W 0.30 -2.10 -3.10", "W 0.30 2.37 -3.10", "W 2.53 0.10 -3.10", "W -4.17 -2.10 -3.10", "W -1.94 -4.37 -3.10", "W -4.17 2.37 -3.10", "W 2.54 -4.37 -3.10", "W 0.30 0.12 -4.66", "W -1.93 -2.12 -4.66", "W -1.93 2.35 -4.66", "W 2.54 -2.12 -4.66", "W 2.54 2.35 -4.66", "W -4.17 0.12 -4.66", "W 0.30 -4.35 -4.66", "W 4.77 0.12 -4.66", "W -1.93 0.12 -6.27", "W 0.31 -2.11 -6.27", "W 0.31 2.36 -6.27", "W 2.54 0.12 -6.27"]}, "run_times": ["r²SCAN relaxation in VASP, 3 runs (64 atoms): 2,251 to 3,655 s each on 32 vCPUs (AMD EPYC).", "single points of a free atom or molecule in VASP, in several spin states (r²SCAN) (1 atoms): 33 s on 16 vCPUs (AMD EPYC).", "a leg of a r²SCAN trajectory in VASP (65 atoms): 7,623 s on 32 vCPUs (AMD EPYC).", "single points in VASP (r²SCAN, r²SCAN+rVV10, PBEsol, RPBE), 2 runs (64 to 65 atoms): 1,292 to 2,047 s each on 32 vCPUs (AMD EPYC, Intel Xeon).", "single points of a free atom or molecule in VASP, in several spin states (r²SCAN, r²SCAN+rVV10, PBEsol, RPBE) (1 atoms): 79 s on 16 vCPUs (AMD EPYC).", "r²SCAN single point in VASP, with Bader's charges by critic2 (64 atoms): 726 s on 32 vCPUs (Intel Xeon)."]}